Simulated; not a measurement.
{"formula": "LiCuPu2O2Se2", "space_group": "P-4m2", "property": "relaxed structure and formation energy", "method": {"name": "r²SCAN", "program": "dft", "known_error": "On compounds of Pa to Cm in our tests, with or without rVV10, it missed over 50 measured formation enthalpies by 0.07 to 0.08 eV per atom and 147 volumes by 2.2% on average."}, "notes": ["A learned potential took the relaxation's first steps, and DFT finished it. No distortion of lower symmetry was looked for, except any that an order of spins or orbitals brings, so the crystal may be unstable against one.", "The values with spin–orbit coupling rest on a further run, with no atom moved and the spins started along c. All the others leave it out. With Pa to Cm we haven't tested the coupling's effect on the formation energy against measurement, and it can differ much between functionals and between programs.", "The hull is built from a list of measured and predicted phases of these elements, in the same method. Most of those were relaxed by a learned potential and then loosely by DFT, which in a few left the potential's cell as it was.", "In our tests the cohesive energies of 22 transition metals missed by 0.4 eV per atom on average, and a compound carries its elements' errors in proportion.", "In our tests the cohesive energies of Th to Cm missed by up to 1 eV per atom.", "The density takes Pu's mass number as 244.", "A label such as O1 counts that element's sites, in the structure's order.", "Our list of phases has no other structure of this formula, so none was compared.", "A partly filled 5f shell has several states in r²SCAN, and a calculation can end in one that is up to 0.1 eV per atom above the lowest, with another gap and another ranking of the magnetic orders.", "The moments on plutonium are the spins alone, without the orbital moment, which opposes the spin and is usually as large or larger. The real moments on plutonium, and their order, may be quite different, or they may vanish. With five 5f electrons plutonium's real moment is about 1 μB at most, and with six it is zero, so a larger spin here doesn't mean a larger real moment.", "Plutonium has no stable isotope, so this crystal is radioactive.", "r²SCAN can choose the wrong magnetic order, or give one to a crystal that really has none."], "caution": "Some of these results are doubtful; see the notes after them.", "structure": {"cell": {"a": 3.967, "c": 8.818}, "sites": [["Li", "1a", 0, 0, 0], ["Cu", "1b", 0.5, 0.5, 0], ["Pu", "2g", 0, 0.5, 0.3612], ["O", "1c", 0.5, 0.5, 0.5], ["O", "1d", 0, 0, 0.5], ["Se", "2g", 0, 0.5, 0.8282]], "relaxed_in": "r²SCAN", "before_relaxation": {"source": "a calculated one from the Open Quantum Materials Database", "space_group": "P-4m2", "cell": {"a": 4.009, "c": 8.814}, "sites": [["Li", "1a", 0, 0, 0], ["Cu", "1b", 0.5, 0.5, 0], ["Pu", "2g", 0, 0.5, 0.3603], ["O", "1c", 0.5, 0.5, 0.5], ["O", "1d", 0, 0, 0.5], ["Se", "2g", 0, 0.5, 0.8281]]}}, "values": {"formation_energy_eV_per_atom": -2.214, "energy_above_hull_meV_per_atom": 10, "cohesive_energy_eV_per_atom": 5.05, "band_gap_eV": 0.16, "density_g_per_cm3": 8.96, "volume_Å3_per_atom": 17.35, "magnetic_order": "ferromagnetic", "kind_of_order_is_decided_in_this_method": false, "net_moment_μB_per_formula_unit": 10.0, "formation_energy_with_spin_orbit_eV_per_atom": -2.201, "band_gap_with_spin_orbit_eV": 0.12, "dimensions_of_bonding": 3, "is_polar": false, "nearest_neighbours_Å": {"Pu–O": 2.33, "Cu–Se": 2.5, "Li–Se": 2.5}, "neighbours": {"Li": "4 Se at 2.50 Å and 4 Cu at 2.81 Å [LiSe₄ tetrahedron, angles 105 to 112°]", "Cu": "4 Se at 2.50 Å and 4 Li at 2.81 Å [CuSe₄ tetrahedron, angles 105 to 112°]", "Pu": "4 O at 2.33 Å and 4 Se at 3.26 Å [PuO₄Se₄ square antiprism]", "O1": "4 Pu at 2.33 Å", "O2": "4 Pu at 2.33 Å", "Se": "2 Li at 2.50 Å, 2 Cu at 2.50 Å and 4 Pu at 3.26 Å"}, "shortest_distances_of_other_pairs_Å": {"Pu–Pu": 3.72, "Li–Pu": 3.75, "Cu–Pu": 3.75, "Li–Li": 3.97, "Cu–Cu": 3.97}, "lowest_mixture_of_other_formulas": [{"formula": "Pu4O4Se3", "space_group": "Pbam", "share_of_atoms": 0.688, "formation_energy_eV_per_atom": -2.845, "structure_is_by_analogy": true}, {"formula": "Li2Se", "space_group": "Fm-3m", "share_of_atoms": 0.188, "formation_energy_eV_per_atom": -1.429, "structure_is_from": "the Materials Project"}, {"formula": "Cu", "share_of_atoms": 0.125}], "energy_above_that_mixture_meV_per_atom": 10}, "notes_on_the_results": {"notes": ["Through its 4 Se, Li shares edges with 4 Cu and 4 Pu, and corners with 4 Li (Li–Se–Li 105°) and 8 Pu. Through its 4 Se, Cu shares edges with 4 Li and 4 Pu, and corners with 4 Cu (Cu–Se–Cu 105°) and 8 Pu. Through its 4 O and 4 Se, Pu shares faces with 4 Pu, edges with 2 Li, 2 Cu and 4 Pu, and corners with 4 Li, 4 Cu and 4 Pu.", "The formation energy is relative to bcc Li, fcc Cu, distorted δ-Pu (not its usual form, antiferromagnetic in r²SCAN, unlike the real metal), O₂ molecules and trigonal Se.", "The magnetic order is undecided, since an order that lay near or below parallel spins in rougher runs has no final run on this structure.", "A distortion to a lower symmetry shifts atoms by up to 0.01 Å, which is averaged out in the structure that is given.", "Whether the band gap is direct is left open, since the calculated cell, of 32 atoms, is nearly 4 copies of a smaller one, whose bands it folds together. r²SCAN puts the filled 5f levels of plutonium too high and the empty ones too low, so the real gap may be much wider than r²SCAN's.", "Spin–orbit coupling changes the gap by at most a third, and on average narrows the direct gaps by under a third of the least one, so the bands are taken not to be inverted by it. Its band edges weren't searched for again with spin–orbit coupling, so its gap with that may be too wide."]}, "run_times": {"relaxation_and_ground_state": ["The learned potential PET-OMat, first guess at the structure, which DFT may not use (8 atoms): 9 s on 4 vCPUs (AMD EPYC).", "r²SCAN single point, 9 runs (spin-polarised): from 50 s (8 atoms, 64 k-points) to 6.2 min (8 atoms, 648 k-points) on 4 vCPUs (Intel Xeon), summing to 29 min.", "r²SCAN single point, 10 runs (spin-polarised): from 59 s (16 atoms, 128 k-points, light settings) to 13 min (32 atoms, 5×5×5 k-mesh) on 16 vCPUs, summing to 35 min.", "r²SCAN relaxation, 7 runs (spin-polarised): from 82 s (8 atoms, 128 k-points, 7 steps) to 22 min (32 atoms, 5×5×5 k-mesh, 7 steps) on 16 vCPUs, summing to 49 min.", "r²SCAN single point with band energies, 4 runs (32 atoms, spin-polarised): from 5.4 min (36 k-points, bands at 16 k-points) to 10 min (5×5×5 k-mesh, bands at 12 k-points) on 16 vCPUs (Intel Xeon), summing to 35 min.", "r²SCAN+SOC single point with band energies (32 atoms, 36 k-points, bands at 16 k-points): 29 min on 16 vCPUs (Intel Xeon).", "Together these used 41 vCPU-hours."]}}